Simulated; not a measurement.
{"film": "fluorosilicate glass (SiOF) with 7% F", "gas": "HCl", "bond": "Si–O", "reaction": "Si–O + HCl → Si–Cl + H–O", "method": "Plane-wave PAW DFT in VASP 6.6.1, at Γ, in fixed periodic cells with one molecule and no spin. The learned potential PET-MAD, with D3(BJ), proposed paths from each bond's roomiest sides, chose the bonds that DFT repeats, and chose the optimiser's steps. r²SCAN+rVV10 converged every minimum and saddle on its own forces at 400 eV, and relaxed down both sides of each saddle. Vibrations, and the energies that an outcome or a doubt quotes, are also at those settings. The other energies are single points at those structures, at 600 eV and with harder PAW datasets for most non-metals, in r²SCAN+rVV10, r²SCAN, rev-vdW-DF2 and PBE0-D3(BJ), of which the last three may prefer other structures. The top and the products were also tried as a triplet and with opposed spins, in r²SCAN+rVV10.", "cells": "The film is modelled by 5 periodic cells, with no surface, which were chosen from 12 for a low energy and a wide gap. Each was built from chosen groups, with no dangling bond, by Wooten, Winer and Weaire's bond switching on our own rough springs, at a chosen 2.1 g/cm³, so its chemistry is assumed, and a deposited film has more defects. The learned potential PET-MAD-S 1.6 then relaxed each, with or without a brief anneal, and kept whichever of 50 or more local disturbances lowered it, and r²SCAN+rVV10 relaxed it to zero stress. This record uses 3 of them, with their atoms relaxed again in VASP.", "atoms_in_a_cell": {"Si": 36, "F": 8, "O": 68}, "check_against_measurements": "These reactions missed our check against the literature, which is thin, and covers only H₂O and H₂ at Si–O, Ge–O, Si–Si and Si–N. With zero-point energies, r²SCAN+rVV10's lowest energies of reaction were 0.5 to 1.6 eV under four measured enthalpies, in silica, a sodium silicate and amorphous silicon, with one sign right. That mean error of 1.1 eV, or 530% of their size, misses both our first mark of 35% and the looser 0.3 eV that replaced it. Looking afterwards, we found each measured value between our lowest and typical ones, so these quickly made cells' most strained bonds are probably weaker than those that such measurements see. Only two of three measured orders were right, as H₂ came out harder to free from silicon than from its nitride. Two barriers met their mark of 25% on average, which says little: H₂'s release from silicon was 36% too high, and SiO₂'s typical barrier for H₂O matched a value that a model only extrapolates from the growth of cracks.", "known_errors": "In 14 such reactions of small molecules, all four functionals put the top too low against CCSD(T), by 0.16 to 0.23 eV on average (12 to 18%). So their agreement doesn't bound the error, and a rate may be 10³ to 10⁴ times too high at 25 °C, though tunnelling would raise the true one. Their energies of reaction were 0.03 to 0.05 eV off (4 to 8%). At 26 bonds in films, none of them a sulphide or selenide, our second DFT code agreed in r²SCAN+rVV10 to about 0.01 eV (1 to 2%). So did a 2×2×2 mesh, but for In₂O₃ and silicon's Si–Si, where it was 0.05 to 0.08 eV higher (3 to 13%). The search can miss the molecule's lowest pose near a bond, which leaves a barrier too low. The rest is by the learned potential. In a cell twice as wide, tops moved by 0.05 eV on average (3%) and products by 0.08 eV (13%), mostly down. The choice of random bonds leaves a typical value unsure by about 0.2 eV (11% of a top, and 27% of an energy of reaction), and a lowest value depends on these cells' few most strained bonds. In eight cases of silicon's compounds with no metal, a search with twice the effort moved no lowest or median top or energy of reaction by over 0.07 eV (7% of their mean size).", "definitions": "The molecule H–Y splits across one of the film's bonds M–X, to give M–Y and X–H. Here M is Si, X is O, and Y is the molecule's Cl. Energies over the free gas include the strain of making room in a cell of fixed volume, which a surface would spare, and which can outweigh the bonds' own energies in a dense film or for a large molecule. The molecule reacts alone, inside the film. A second molecule, a surface, a charge or a radical can lower the barrier greatly. Other reactions, as where H goes to an atom that isn't bonded to M, weren't searched, and may be easier or end lower. These products too may lie lower once they have moved further apart. The top is the path's highest saddle, and the barrier counts from the lowest minimum found before it, which is usually the intact molecule near the bond or bound to M. Its way through the film to that minimum isn't included, and may be the slower step. The potential also proposed other forms of the molecule and of the products near the path's two ends, and the ways between those and the path weren't followed. The energy of reaction is that of the products' lowest form found. Where the film relaxed lower once the gas was taken away, energies count from that. Rates are for one bond, by harmonic transition-state theory, with no tunnelling or back reaction. Only the molecule, M, X and X's own H vibrate, none more softly than 60 cm⁻¹. A prefactor goes with the barrier as given, and so holds the zero-point term. The rate at 1 bar is the rate once there times the chance that a molecule is there, in equilibrium with an ideal gas, and free energies have each gas at 1 bar. The film needn't last at these temperatures.", "search": "The cells have 408 such bonds. The potential searched 24 at random, and 24 more whose tops or products were their cell's lowest in a quicker look at the rest. At the random ones it found a saddle at 23 and products that didn't last at 1. Those counts aren't DFT's.", "summary_eV": {"the lowest top over the free gas": {"r²SCAN+rVV10": 0.82, "r²SCAN": 1.11, "rev-vdW-DF2": 0.83, "PBE0-D3(BJ)": 0.88}, "the barrier at the bond with the lowest top": {"r²SCAN+rVV10": 1.3, "r²SCAN": 1.33, "rev-vdW-DF2": 1.26, "PBE0-D3(BJ)": 1.33}, "the lowest energy of reaction": {"r²SCAN+rVV10": -0.24, "r²SCAN": -0.02, "rev-vdW-DF2": -0.22, "PBE0-D3(BJ)": -0.22}, "a typical top over the free gas": {"r²SCAN+rVV10": 1.62, "r²SCAN": 1.91, "rev-vdW-DF2": 1.59, "PBE0-D3(BJ)": 1.72, "note": "It's over 3 bonds. M and X stay bonded at 1 of them."}, "a typical barrier": {"r²SCAN+rVV10": 1.61, "r²SCAN": 1.63, "rev-vdW-DF2": 1.51, "PBE0-D3(BJ)": 1.64, "note": "It's over 3 bonds. M and X stay bonded at 1 of them."}, "a typical energy of reaction": {"r²SCAN+rVV10": 0.91, "r²SCAN": 1.19, "rev-vdW-DF2": 0.87, "PBE0-D3(BJ)": 0.96, "note": "It's over 3 bonds. M and X stay bonded at 1 of them."}}, "methods_agree_on": {"the sign of the lowest energy of reaction": true, "the sign of a typical energy of reaction": true, "the order of the bonds' tops": false, "the order of their energies of reaction": true}, "bonds": [{"cell": 1, "atoms_M_and_X": [30, 66], "chosen_for": "being typical", "outcome": "The path has 2 saddles.", "over_the_free_gas_and_the_bare_film_eV": {"before the top": {"r²SCAN+rVV10": -0.48, "r²SCAN": -0.22, "rev-vdW-DF2": -0.44, "PBE0-D3(BJ)": -0.44}, "top": {"r²SCAN+rVV10": 1.57, "r²SCAN": 1.86, "rev-vdW-DF2": 1.58, "PBE0-D3(BJ)": 1.68}, "products": {"r²SCAN+rVV10": 0.98, "r²SCAN": 1.26, "rev-vdW-DF2": 0.98, "PBE0-D3(BJ)": 1.03}}, "barrier_eV": {"r²SCAN+rVV10": 2.05, "r²SCAN": 2.08, "rev-vdW-DF2": 2.02, "PBE0-D3(BJ)": 2.12}, "r²SCAN+rVV10": {"zero-point_energies_to_add_eV": {"before the top": 0.03, "top": 0.01, "products": 0.12}, "top's_imaginary_wavenumber_with_the_rest_of_the_film_held_per_cm": 219, "each_step's_start,_saddle_and_end_over_the_path's_start,_at_the_search's_settings,_eV": [[0.0, 2.09, 1.9], [1.9, 1.93, 1.54]], "bare_film": {"M's_neighbours_Å": "O 1.61, O 1.61, O 1.61, O 1.62", "X's_neighbours_Å": "Si 1.62, Si 1.62", "angles_at_X_from_M_degrees": [142], "distances_Å": {"M–X": 1.62}, "Bader_charges": {"M": 3.28, "X": -1.63}, "gap_at_Γ_eV": {"r²SCAN+rVV10": 6.45, "PBE0-D3(BJ)": 8.47}}, "before the top": {"distances_Å": {"M–X": 1.62, "M–Y": 5.74, "Y–H": 1.29, "X–H": 5.73}, "Bader_charges": {"M": 3.28, "X": -1.63, "Y": -0.34, "H": 0.36}, "Y's_neighbours_Å": "H 1.29", "gap_at_Γ_eV": {"r²SCAN+rVV10": 6.14, "PBE0-D3(BJ)": 7.96}}, "top": {"distances_Å": {"M–X": 1.77, "M–Y": 2.52, "Y–H": 1.67, "X–H": 1.12}, "Bader_charges": {"M": 3.24, "X": -1.55, "Y": -0.64, "H": 0.6}, "gap_at_Γ_eV": {"r²SCAN+rVV10": 5.45, "PBE0-D3(BJ)": 7.25}}, "products": {"distances_Å": {"M–X": 3.25, "M–Y": 2.03, "Y–H": 2.53, "X–H": 0.96}, "Bader_charges": {"M": 3.19, "X": -1.46, "Y": -0.74, "H": 0.66}, "Y's_neighbours_Å": "Si 2.03", "gap_at_Γ_eV": {"r²SCAN+rVV10": 6.23, "PBE0-D3(BJ)": 8.15}}, "atoms_about_M_at_the_top_Å": "Si(M) 0.00 0.00 0.00; O 0.37 0.16 1.56; O -1.60 -0.19 0.09; O 0.43 -1.30 -0.87; O(X) -0.07 1.54 -0.88; H(H) 1.05 1.62 -0.90; Cl(Y) 2.37 0.74 -0.41; Si -1.24 2.57 -1.57; O -2.69 2.01 -1.23; O -0.97 2.63 -3.15; O -1.12 4.00 -0.87; F 2.87 1.45 -3.22; O 3.33 3.46 0.20; F 5.06 1.46 0.03", "rates": {"25 °C": {"log10_prefactor_per_s": 11.8, "log10_rate_once_there_per_s": -22.9, "log10_rate_at_1_bar_per_s": -22.9, "its_range_over_the_methods": [-26.4, -22.4], "free_energy_of_reaction_eV": 1.52}, "400 °C": {"log10_prefactor_per_s": 11.3, "log10_rate_once_there_per_s": -4.0, "log10_rate_at_1_bar_per_s": -6.7, "its_range_over_the_methods": [-8.9, -6.7], "free_energy_of_reaction_eV": 2.05}, "900 °C": {"log10_prefactor_per_s": 11.2, "log10_rate_once_there_per_s": 2.4, "log10_rate_at_1_bar_per_s": -1.5, "its_range_over_the_methods": [-2.8, -1.5], "free_energy_of_reaction_eV": 2.73}}}}, {"cell": 1, "atoms_M_and_X": [35, 51], "chosen_for": "a low top", "outcome": "The path has 2 saddles. With the rest of the film held, the reacting atoms have no unstable vibration at the top, so their softest stands in for it, and any rate is rougher.", "over_the_free_gas_and_the_bare_film_eV": {"before the top": {"r²SCAN+rVV10": -0.48, "r²SCAN": -0.23, "rev-vdW-DF2": -0.44, "PBE0-D3(BJ)": -0.45}, "top": {"r²SCAN+rVV10": 0.82, "r²SCAN": 1.11, "rev-vdW-DF2": 0.83, "PBE0-D3(BJ)": 0.88}, "products": {"r²SCAN+rVV10": 0.72, "r²SCAN": 0.99, "rev-vdW-DF2": 0.84, "PBE0-D3(BJ)": 0.76}}, "barrier_eV": {"r²SCAN+rVV10": 1.3, "r²SCAN": 1.33, "rev-vdW-DF2": 1.26, "PBE0-D3(BJ)": 1.33}, "r²SCAN+rVV10": {"zero-point_energies_to_add_eV": {"before the top": 0.03, "top": 0.13, "products": 0.14}, "each_step's_start,_saddle_and_end_over_the_path's_start,_at_the_search's_settings,_eV": [[0.0, 1.19, 1.18], [1.18, 1.34, 1.26]], "bare_film": {"M's_neighbours_Å": "O 1.61, O 1.61, O 1.62, O 1.63", "X's_neighbours_Å": "Si 1.62, Si 1.63", "angles_at_X_from_M_degrees": [132], "distances_Å": {"M–X": 1.63}, "Bader_charges": {"M": 3.28, "X": -1.62}, "gap_at_Γ_eV": {"r²SCAN+rVV10": 6.45, "PBE0-D3(BJ)": 8.47}}, "before the top": {"distances_Å": {"M–X": 1.63, "M–Y": 3.56, "Y–H": 1.29, "X–H": 2.94}, "Bader_charges": {"M": 3.28, "X": -1.63, "Y": -0.35, "H": 0.36}, "Y's_neighbours_Å": "H 1.29", "gap_at_Γ_eV": {"r²SCAN+rVV10": 6.14, "PBE0-D3(BJ)": 7.96}}, "top": {"distances_Å": {"M–X": 2.21, "M–Y": 2.12, "Y–H": 2.43, "X–H": 0.98}, "Bader_charges": {"M": 3.19, "X": -1.5, "Y": -0.75, "H": 0.69}, "gap_at_Γ_eV": {"r²SCAN+rVV10": 5.88, "PBE0-D3(BJ)": 7.73}}, "products": {"distances_Å": {"M–X": 2.97, "M–Y": 2.06, "Y–H": 2.37, "X–H": 0.97}, "Bader_charges": {"M": 3.2, "X": -1.47, "Y": -0.75, "H": 0.66}, "Y's_neighbours_Å": "Si 2.06", "gap_at_Γ_eV": {"r²SCAN+rVV10": 6.17, "PBE0-D3(BJ)": 8.09}}, "atoms_about_M_at_the_top_Å": "Si(M) 0.00 0.00 0.00; O -0.06 0.96 1.31; O 0.78 -1.37 0.42; O 1.17 0.58 -1.02; Cl(Y) -1.87 -0.97 -0.23; O(X) -1.14 1.37 -1.31; H(H) -2.10 1.25 -1.20; Si -0.64 1.94 -2.77; O 0.07 0.85 -3.72; O 0.36 3.14 -2.47; F -3.74 2.14 -1.08; O -1.95 2.45 -3.55; F -3.52 -0.11 -3.18", "rates": {"25 °C": {"log10_prefactor_per_s": 9.5, "log10_rate_once_there_per_s": -12.5, "log10_rate_at_1_bar_per_s": -12.5, "its_range_over_the_methods": [-15.9, -11.9], "free_energy_of_reaction_eV": 1.29}, "400 °C": {"log10_prefactor_per_s": 10.2, "log10_rate_once_there_per_s": 0.4, "log10_rate_at_1_bar_per_s": -2.2, "its_range_over_the_methods": [-4.3, -2.2], "free_energy_of_reaction_eV": 1.86}, "900 °C": {"log10_prefactor_per_s": 10.4, "log10_rate_once_there_per_s": 4.8, "log10_rate_at_1_bar_per_s": 1.0, "its_range_over_the_methods": [-0.3, 1.0], "free_energy_of_reaction_eV": 2.58}}}}, {"cell": 2, "atoms_M_and_X": [6, 107], "chosen_for": "a low top", "outcome": "The path has one saddle. With the rest of the film held, the reacting atoms have no unstable vibration at the top, so their softest stands in for it, and any rate is rougher. The products' lowest form is 0.12 eV under the path's own end. M and X are still bonded at the path's end, so any barrier to their parting isn't included.", "over_the_free_gas_and_the_bare_film_eV": {"before the top": {"r²SCAN+rVV10": -0.37, "r²SCAN": -0.1, "rev-vdW-DF2": -0.29, "PBE0-D3(BJ)": -0.31}, "top": {"r²SCAN+rVV10": 0.83, "r²SCAN": 1.09, "rev-vdW-DF2": 0.85, "PBE0-D3(BJ)": 0.9}, "products": {"r²SCAN+rVV10": 0.68, "r²SCAN": 0.96, "rev-vdW-DF2": 0.74, "PBE0-D3(BJ)": 0.73}}, "barrier_eV": {"r²SCAN+rVV10": 1.19, "r²SCAN": 1.2, "rev-vdW-DF2": 1.14, "PBE0-D3(BJ)": 1.2}, "r²SCAN+rVV10": {"zero-point_energies_to_add_eV": {"before the top": 0.05, "top": 0.08, "products": 0.14}, "bare_film": {"M's_neighbours_Å": "O 1.60, O 1.61, O 1.62, O 1.62", "X's_neighbours_Å": "Si 1.62, Si 1.63", "angles_at_X_from_M_degrees": [131], "distances_Å": {"M–X": 1.62}, "Bader_charges": {"M": 3.28, "X": -1.62}, "gap_at_Γ_eV": {"r²SCAN+rVV10": 6.42, "PBE0-D3(BJ)": 8.45}}, "before the top": {"distances_Å": {"M–X": 1.64, "M–Y": 3.8, "Y–H": 1.29, "X–H": 1.91}, "Bader_charges": {"M": 3.28, "X": -1.62, "Y": -0.37, "H": 0.37}, "Y's_neighbours_Å": "H 1.29", "gap_at_Γ_eV": {"r²SCAN+rVV10": 6.04, "PBE0-D3(BJ)": 7.86}}, "top": {"distances_Å": {"M–X": 1.78, "M–Y": 2.46, "Y–H": 1.89, "X–H": 1.03}, "Bader_charges": {"M": 3.23, "X": -1.56, "Y": -0.72, "H": 0.68}, "gap_at_Γ_eV": {"r²SCAN+rVV10": 5.22, "PBE0-D3(BJ)": 6.98}}, "products": {"distances_Å": {"M–X": 2.93, "M–Y": 2.05, "Y–H": 2.43, "X–H": 0.97}, "Bader_charges": {"M": 3.2, "X": -1.49, "Y": -0.75, "H": 0.68}, "Y's_neighbours_Å": "Si 2.05", "gap_at_Γ_eV": {"r²SCAN+rVV10": 6.1, "PBE0-D3(BJ)": 8.0}}, "atoms_about_M_at_the_top_Å": "Si(M) 0.00 0.00 0.00; O -0.57 -0.86 1.22; O 1.07 -0.71 -0.99; O -1.33 0.07 -0.99; O(X) 0.00 1.78 0.09; H(H) 0.81 1.95 0.70; Cl(Y) 1.88 0.59 1.47; Si -0.84 2.96 -0.78; F -2.37 2.67 -0.61; O -0.41 2.86 -2.32; O -0.46 4.33 -0.05; F 2.56 3.66 0.62", "rates": {"25 °C": {"log10_prefactor_per_s": 11.3, "log10_rate_once_there_per_s": -8.9, "log10_rate_at_1_bar_per_s": -10.2, "its_range_over_the_methods": [-14.8, -10.2], "free_energy_of_reaction_eV": 1.26}, "400 °C": {"log10_prefactor_per_s": 11.4, "log10_rate_once_there_per_s": 2.5, "log10_rate_at_1_bar_per_s": -1.8, "its_range_over_the_methods": [-3.8, -1.8], "free_energy_of_reaction_eV": 1.82}, "900 °C": {"log10_prefactor_per_s": 11.5, "log10_rate_once_there_per_s": 6.3, "log10_rate_at_1_bar_per_s": 1.2, "its_range_over_the_methods": [0.1, 1.2], "free_energy_of_reaction_eV": 2.54}}}, "doubts": ["Some of these results are doubtful; see the notes after them."], "notes_on_the_results": {"doubts": ["The path's own end is only 0.01 eV under its top, so the way on to the products' lowest form may pass higher."]}}, {"cell": 2, "atoms_M_and_X": [25, 63], "chosen_for": "being typical", "outcome": "The path has 2 saddles. The products' lowest form is 0.16 eV under the path's own end.", "over_the_free_gas_and_the_bare_film_eV": {"before the top": {"r²SCAN+rVV10": 0.81, "r²SCAN": 1.1, "rev-vdW-DF2": 0.93, "PBE0-D3(BJ)": 0.93}, "top": {"r²SCAN+rVV10": 1.6, "r²SCAN": 1.9, "rev-vdW-DF2": 1.64, "PBE0-D3(BJ)": 1.72}, "products": {"r²SCAN+rVV10": 0.67, "r²SCAN": 0.94, "rev-vdW-DF2": 0.67, "PBE0-D3(BJ)": 0.67}}, "barrier_eV": {"r²SCAN+rVV10": 0.79, "r²SCAN": 0.8, "rev-vdW-DF2": 0.71, "PBE0-D3(BJ)": 0.79}, "r²SCAN+rVV10": {"zero-point_energies_to_add_eV": {"before the top": 0.08, "top": 0.08, "products": 0.13}, "top's_imaginary_wavenumber_with_the_rest_of_the_film_held_per_cm": 83, "each_step's_start,_saddle_and_end_over_the_path's_start,_at_the_search's_settings,_eV": [[0.0, 0.83, 0.6], [0.6, 0.65, 0.04]], "bare_film": {"M's_neighbours_Å": "O 1.60, F 1.61, O 1.61, O 1.61", "X's_neighbours_Å": "Si 1.60, Si 1.63", "angles_at_X_from_M_degrees": [136], "distances_Å": {"M–X": 1.6}, "Bader_charges": {"M": 3.27, "X": -1.63}, "gap_at_Γ_eV": {"r²SCAN+rVV10": 6.42, "PBE0-D3(BJ)": 8.45}}, "before the top": {"distances_Å": {"M–X": 1.6, "M–Y": 3.23, "Y–H": 1.3, "X–H": 2.7}, "Bader_charges": {"M": 3.27, "X": -1.63, "Y": -0.37, "H": 0.35}, "Y's_neighbours_Å": "H 1.30", "gap_at_Γ_eV": {"r²SCAN+rVV10": 6.33, "PBE0-D3(BJ)": 8.2}}, "top": {"distances_Å": {"M–X": 1.75, "M–Y": 2.57, "Y–H": 1.78, "X–H": 1.06}, "Bader_charges": {"M": 3.24, "X": -1.54, "Y": -0.7, "H": 0.64}, "gap_at_Γ_eV": {"r²SCAN+rVV10": 5.43, "PBE0-D3(BJ)": 7.2}}, "products": {"distances_Å": {"M–X": 2.79, "M–Y": 2.0, "Y–H": 3.17, "X–H": 0.97}, "Bader_charges": {"M": 3.2, "X": -1.48, "Y": -0.74, "H": 0.67}, "Y's_neighbours_Å": "Si 2.00", "gap_at_Γ_eV": {"r²SCAN+rVV10": 6.14, "PBE0-D3(BJ)": 8.09}}, "atoms_about_M_at_the_top_Å": "Si(M) 0.00 0.00 0.00; F 0.71 1.32 -0.54; O 0.72 -1.37 -0.41; O 0.22 0.02 1.61; O(X) -1.71 0.36 0.01; H(H) -1.91 -0.05 -0.94; Cl(Y) -0.91 -0.25 -2.40; Si 1.70 -0.06 2.31; Si -2.41 1.95 0.02; O -1.42 2.89 0.82; O -2.60 2.39 -1.50; O -3.77 1.78 0.84; F -3.94 -0.52 -1.63; O -1.23 2.23 -3.85; O -3.04 -1.30 -3.98", "rates": {"25 °C": {"log10_prefactor_per_s": 12.6, "log10_rate_once_there_per_s": -0.7, "log10_rate_at_1_bar_per_s": -23.2, "its_range_over_the_methods": [-28.4, -23.2], "free_energy_of_reaction_eV": 1.24}, "400 °C": {"log10_prefactor_per_s": 12.6, "log10_rate_once_there_per_s": 6.7, "log10_rate_at_1_bar_per_s": -7.6, "its_range_over_the_methods": [-9.9, -7.6], "free_energy_of_reaction_eV": 1.8}, "900 °C": {"log10_prefactor_per_s": 12.6, "log10_rate_once_there_per_s": 9.2, "log10_rate_at_1_bar_per_s": -2.2, "its_range_over_the_methods": [-3.5, -2.2], "free_energy_of_reaction_eV": 2.52}}}}, {"cell": 3, "atoms_M_and_X": [15, 84], "chosen_for": "low products", "outcome": "The path has one saddle. The barrier counts from another minimum of the molecule's, which lies 0.02 eV under the path's start.", "over_the_free_gas_and_the_bare_film_eV": {"before the top": {"r²SCAN+rVV10": -0.4, "r²SCAN": -0.16, "rev-vdW-DF2": -0.36, "PBE0-D3(BJ)": -0.37}, "top": {"r²SCAN+rVV10": 1.14, "r²SCAN": 1.42, "rev-vdW-DF2": 1.16, "PBE0-D3(BJ)": 1.23}, "products": {"r²SCAN+rVV10": -0.24, "r²SCAN": -0.02, "rev-vdW-DF2": -0.22, "PBE0-D3(BJ)": -0.22}}, "barrier_eV": {"r²SCAN+rVV10": 1.54, "r²SCAN": 1.58, "rev-vdW-DF2": 1.52, "PBE0-D3(BJ)": 1.61}, "r²SCAN+rVV10": {"zero-point_energies_to_add_eV": {"before the top": 0.03, "top": 0.01, "products": 0.14}, "top's_imaginary_wavenumber_with_the_rest_of_the_film_held_per_cm": 251, "bare_film": {"M's_neighbours_Å": "F 1.59, O 1.60, O 1.60, O 1.62", "X's_neighbours_Å": "Si 1.61, Si 1.62", "angles_at_X_from_M_degrees": [135], "distances_Å": {"M–X": 1.62}, "Bader_charges": {"M": 3.28, "X": -1.63}, "gap_at_Γ_eV": {"r²SCAN+rVV10": 6.39, "PBE0-D3(BJ)": 8.41}}, "before the top": {"distances_Å": {"M–X": 1.62, "M–Y": 4.01, "Y–H": 1.28, "X–H": 5.79}, "Bader_charges": {"M": 3.28, "X": -1.63, "Y": -0.3, "H": 0.32}, "Y's_neighbours_Å": "H 1.28", "gap_at_Γ_eV": {"r²SCAN+rVV10": 6.08, "PBE0-D3(BJ)": 7.9}}, "top": {"distances_Å": {"M–X": 1.78, "M–Y": 2.46, "Y–H": 1.68, "X–H": 1.11}, "Bader_charges": {"M": 3.23, "X": -1.56, "Y": -0.64, "H": 0.61}, "gap_at_Γ_eV": {"r²SCAN+rVV10": 5.43, "PBE0-D3(BJ)": 7.24}}, "products": {"distances_Å": {"M–X": 3.45, "M–Y": 2.01, "Y–H": 3.99, "X–H": 0.97}, "Bader_charges": {"M": 3.2, "X": -1.47, "Y": -0.75, "H": 0.68}, "Y's_neighbours_Å": "Si 2.01", "gap_at_Γ_eV": {"r²SCAN+rVV10": 6.35, "PBE0-D3(BJ)": 8.39}}, "atoms_about_M_at_the_top_Å": "Si(M) 0.00 0.00 0.00; O -1.56 -0.22 0.30; O 1.04 -1.06 0.62; F 0.21 1.34 0.90; O(X) 0.84 0.80 -1.34; H(H) 0.63 0.00 -2.08; Cl(Y) -0.23 -1.45 -1.98; Si 2.57 -1.39 0.23; Si 1.55 2.32 -1.44; F 2.28 2.65 -0.08; O -1.54 1.90 -2.85; O 0.36 3.36 -1.71; F -2.99 -0.73 -2.70; O 2.65 2.31 -2.61", "rates": {"25 °C": {"log10_prefactor_per_s": 11.5, "log10_rate_once_there_per_s": -14.6, "log10_rate_at_1_bar_per_s": -14.8, "its_range_over_the_methods": [-19.0, -14.8], "free_energy_of_reaction_eV": 0.32}, "400 °C": {"log10_prefactor_per_s": 11.0, "log10_rate_once_there_per_s": -0.5, "log10_rate_at_1_bar_per_s": -3.5, "its_range_over_the_methods": [-5.6, -3.5], "free_energy_of_reaction_eV": 0.86}, "900 °C": {"log10_prefactor_per_s": 10.9, "log10_rate_once_there_per_s": 4.3, "log10_rate_at_1_bar_per_s": 0.3, "its_range_over_the_methods": [-0.8, 0.3], "free_energy_of_reaction_eV": 1.56}}}}, {"cell": 3, "atoms_M_and_X": [27, 105], "chosen_for": "being typical", "outcome": "The path has one saddle. With the rest of the film held, the reacting atoms have no unstable vibration at the top, so their softest stands in for it, and any rate is rougher. M and X stay bonded in the products.", "over_the_free_gas_and_the_bare_film_eV": {"before the top": {"r²SCAN+rVV10": -0.31, "r²SCAN": -0.04, "rev-vdW-DF2": -0.25, "PBE0-D3(BJ)": -0.25}, "top": {"r²SCAN+rVV10": 1.69, "r²SCAN": 1.98, "rev-vdW-DF2": 1.56, "PBE0-D3(BJ)": 1.78}, "products": {"r²SCAN+rVV10": 1.08, "r²SCAN": 1.37, "rev-vdW-DF2": 0.98, "PBE0-D3(BJ)": 1.17}}, "barrier_eV": {"r²SCAN+rVV10": 2.01, "r²SCAN": 2.02, "rev-vdW-DF2": 1.8, "PBE0-D3(BJ)": 2.02}, "r²SCAN+rVV10": {"zero-point_energies_to_add_eV": {"before the top": 0.05, "top": 0.11, "products": 0.15}, "bare_film": {"M's_neighbours_Å": "F 1.59, O 1.59, O 1.61, O 1.62", "X's_neighbours_Å": "Si 1.59, Si 1.61", "angles_at_X_from_M_degrees": [153], "distances_Å": {"M–X": 1.59}, "Bader_charges": {"M": 3.28, "X": -1.64}, "gap_at_Γ_eV": {"r²SCAN+rVV10": 6.39, "PBE0-D3(BJ)": 8.41}}, "before the top": {"distances_Å": {"M–X": 1.6, "M–Y": 3.91, "Y–H": 1.29, "X–H": 3.11}, "Bader_charges": {"M": 3.28, "X": -1.64, "Y": -0.34, "H": 0.34}, "Y's_neighbours_Å": "H 1.29", "gap_at_Γ_eV": {"r²SCAN+rVV10": 5.97, "PBE0-D3(BJ)": 7.79}}, "top": {"distances_Å": {"M–X": 1.79, "M–Y": 2.31, "Y–H": 2.17, "X–H": 1.0}, "Bader_charges": {"M": 3.21, "X": -1.54, "Y": -0.74, "H": 0.68}, "gap_at_Γ_eV": {"r²SCAN+rVV10": 5.24, "PBE0-D3(BJ)": 7.04}}, "products": {"distances_Å": {"M–X": 1.81, "M–Y": 2.09, "Y–H": 3.95, "X–H": 0.98}, "Bader_charges": {"M": 3.21, "X": -1.52, "Y": -0.75, "H": 0.69}, "Y's_neighbours_Å": "Si 2.09", "gap_at_Γ_eV": {"r²SCAN+rVV10": 5.72, "PBE0-D3(BJ)": 7.56}}, "atoms_about_M_at_the_top_Å": "Si(M) 0.00 0.00 0.00; F -0.05 1.57 0.38; O 0.23 -1.31 -0.98; O 1.42 -0.18 0.84; O(X) -1.18 -0.79 1.08; H(H) -1.90 -0.90 0.40; Cl(Y) -1.88 0.53 -1.23; O 1.60 1.25 -2.13; Si -2.02 -0.61 2.55; O -1.43 0.64 3.34; O -3.49 -0.45 1.96; O -1.87 -1.98 3.35", "rates": {"25 °C": {"log10_prefactor_per_s": 11.0, "log10_rate_once_there_per_s": -22.9, "log10_rate_at_1_bar_per_s": -25.2, "its_range_over_the_methods": [-30.0, -23.0], "free_energy_of_reaction_eV": 1.67}, "400 °C": {"log10_prefactor_per_s": 11.4, "log10_rate_once_there_per_s": -3.6, "log10_rate_at_1_bar_per_s": -8.3, "its_range_over_the_methods": [-10.4, -7.3], "free_energy_of_reaction_eV": 2.25}, "900 °C": {"log10_prefactor_per_s": 11.5, "log10_rate_once_there_per_s": 2.9, "log10_rate_at_1_bar_per_s": -2.5, "its_range_over_the_methods": [-3.7, -1.9], "free_energy_of_reaction_eV": 2.99}}}}], "run_times": ["r²SCAN+rVV10 relaxation of the film alone, in VASP, 3 runs (112 atoms): 302 to 528 s each on 16 vCPUs (AMD EPYC).", "a search for the reaction's paths with the learned potential PET-MAD and D3(BJ), 3 runs (114 atoms): 4,347 to 5,423 s each on 8 vCPUs (AMD EPYC).", "r²SCAN+rVV10 search for the saddle and its two sides, in VASP, with the learned potential PET-MAD choosing the steps, 6 runs (114 atoms): 1,573 to 7,432 s each on 16 vCPUs (AMD EPYC).", "r²SCAN+rVV10 relaxation of the products, in VASP, with the learned potential PET-MAD choosing the steps, 6 runs (114 atoms): 198 to 274 s each on 16 vCPUs (AMD EPYC, Intel Xeon).", "single points in r²SCAN+rVV10, then rev-vdW-DF2, then r²SCAN, then PBE0-D3(BJ), in VASP, 22 runs (2 to 114 atoms): 176 to 2,261 s each on 16 vCPUs (AMD EPYC, Intel Xeon).", "r²SCAN+rVV10 vibrations of the reacting atoms, by finite differences, in VASP, 24 runs (112 to 114 atoms): 624 to 2,410 s each on 16 vCPUs (AMD EPYC, Intel Xeon).", "r²SCAN+rVV10 single points with no spin, opposed spins and as a triplet, in VASP, 12 runs (114 atoms): 660 to 5,465 s each on 16 vCPUs (AMD EPYC, Intel Xeon).", "r²SCAN+rVV10 relaxation of the film once the gas is taken out, in VASP, with the learned potential PET-MAD choosing the steps, 7 runs (112 atoms): 267 to 1,717 s each on 16 vCPUs (AMD EPYC, Intel Xeon).", "r²SCAN+rVV10 relaxation and vibrations of the free gas, in VASP (2 atoms): 303 s on 16 vCPUs (Intel Xeon)."]}